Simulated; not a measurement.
{"formula": "HfZr2IrCu2Al3", "space_group": "Amm2", "property": "relaxed structure and formation energy", "method": {"name": "r²SCAN", "program": "dft", "known_error": "On alloys and other crystals with few anions or none in our tests, it missed measured formation enthalpies by 0.05 eV per atom and volumes by 1.5% on average. Its competing phases and elements may have used any of our builds. Put on one zero, their energies agreed within 0.13 meV per atom in nine of ten, but about one magnetic run in fifty ended in another state."}, "notes": ["A learned potential took the relaxation's first steps, and DFT finished it. No distortion of lower symmetry was looked for, except any that an order of spins or orbitals brings, so the crystal may be unstable against one.", "The values with spin–orbit coupling rest on a further run, with no atom moved. All the others leave it out.", "The hull is built from a list of measured and predicted phases of these elements, in the same method. Most of those were relaxed by a learned potential and then loosely by DFT, which in a few left the potential's cell as it was.", "In our tests the cohesive energies of 22 transition metals missed by 0.4 eV per atom on average, and a compound carries its elements' errors in proportion.", "The states at the Fermi level are averaged over about 0.1 eV.", "A label such as Al1 counts that element's sites, in the structure's order.", "Our list of phases has no other structure of this formula, so none was compared."], "values": {"formation_energy_eV_per_atom": -0.658, "energy_above_hull_meV_per_atom": 5, "cohesive_energy_eV_per_atom": 5.48, "band_gap_eV": 0.0, "states_at_fermi_level_per_eV_per_atom": 0.7, "unenhanced_sommerfeld_coefficient_mJ_per_K2_per_mol_of_atoms": 1.65, "density_g_per_cm3": 8.4, "volume_Å3_per_atom": 16.72, "magnetic_order": "none", "formation_energy_with_spin_orbit_eV_per_atom": -0.658, "band_gap_with_spin_orbit_eV": 0.0, "states_at_fermi_level_with_spin_orbit_per_eV_per_atom": 0.71, "dimensions_of_bonding": 3, "is_polar": true, "nearest_neighbours_Å": {"Cu–Al": 2.5, "Ir–Al": 2.59, "Hf–Ir": 2.71, "Zr–Ir": 2.75}, "neighbours": {"Hf": "1 Ir at 2.71 Å, 4 Cu at 2.81 Å, 6 Al (2 at 3.00 and 4 at 3.13 Å) and 4 Zr (2 at 3.38 and 2 at 3.40 Å)", "Zr": "1 Ir at 2.75 Å, 4 Cu (2 at 2.83 and 2 at 2.84 Å), 6 Al (2 at 2.98, 2 at 3.13 and 2 at 3.14 Å), 2 Hf at 3.38 and 3.40 Å and 2 Zr at 3.40 Å", "Ir": "6 Al (4 at 2.59 and 2 at 2.62 Å), 1 Hf at 2.71 Å and 2 Zr at 2.75 Å", "Cu": "3 Al (1 at 2.50, 1 at 2.51 and 1 at 2.52 Å), 2 Hf at 2.81 Å and 4 Zr (2 at 2.83 and 2 at 2.84 Å)", "Al1": "2 Cu at 2.50 Å, 2 Ir at 2.62 Å, 2 Al at 2.79 Å, 2 Hf at 3.00 Å and 4 Zr at 3.13 Å", "Al2": "2 Cu at 2.51 and 2.52 Å, 2 Ir at 2.59 Å, 2 Al at 2.78 and 2.79 Å, 4 Zr (2 at 2.98 and 2 at 3.14 Å) and 2 Hf at 3.13 Å"}, "shortest_distances_of_other_pairs_Å": {"Cu–Cu": 3.71}, "lowest_mixture_of_other_formulas": [{"formula": "ZrCuAl", "space_group": "P-62m", "share_of_atoms": 0.384, "formation_energy_eV_per_atom": -0.475, "structure_is_from": "Alexandria"}, {"formula": "Hf3IrCu2Al3", "space_group": "P-62m", "share_of_atoms": 0.286, "formation_energy_eV_per_atom": -0.643, "structure_is_from": "OQMD"}, {"formula": "Zr6Ir5Al7", "space_group": "P6_3/mcm", "share_of_atoms": 0.257, "formation_energy_eV_per_atom": -1.01, "structure_is_by_analogy": true}, {"formula": "Zr6Cu16Al7", "space_group": "Fm-3m", "share_of_atoms": 0.041, "formation_energy_eV_per_atom": -0.39, "structure_is_from": "the Materials Project"}, {"formula": "Hf2IrCu", "space_group": "P2_1/m", "share_of_atoms": 0.031, "formation_energy_eV_per_atom": -0.662, "structure_is_by_analogy": true}], "energy_above_that_mixture_meV_per_atom": 5}, "structure": {"cell": {"a": 4.072, "b": 11.272, "c": 6.559}, "sites": [["Hf", "2a", 0, 0, 0], ["Zr", "4d", 0, 0.2099, 0.3726], ["Ir", "2a", 0, 0, 0.5868], ["Cu", "4e", 0.5, 0.1647, 0.0811], ["Al", "2b", 0.5, 0, 0.3365], ["Al", "4e", 0.5, 0.1235, 0.7051]], "relaxed_in": "r²SCAN", "before_relaxation": {"source": "a calculated one from the Open Quantum Materials Database", "space_group": "Amm2", "cell": {"a": 4.072, "b": 11.338, "c": 6.6}, "sites": [["Hf", "2a", 0, 0, 0], ["Zr", "4d", 0, 0.209, 0.3751], ["Ir", "2a", 0, 0, 0.5903], ["Cu", "4e", 0.5, 0.1641, 0.0829], ["Al", "2b", 0.5, 0, 0.3374], ["Al", "4e", 0.5, 0.125, 0.7076]]}}, "notes_on_the_results": {"notes": ["The formation energy is relative to hcp Hf, ω-Zr (lower in r²SCAN than its usual form), fcc Ir, fcc Cu and fcc Al.", "No lower state came from starting with parallel or opposed spins."]}, "run_times": {"relaxation_and_ground_state": ["The learned potential PET-MAD, first guess at the structure, which DFT may not use (9 atoms): 9 s on 4 vCPUs (AMD EPYC).", "r²SCAN single point, 7 runs (9 atoms): from 15 s (256 k-points, light settings) to 36 s (576 k-points) on 4 vCPUs (AMD EPYC), summing to 2.7 min.", "r²SCAN single point, 5 runs (spin-polarised, light settings): from 12 s (9 atoms, 224 k-points) to 21 s (18 atoms, 112 k-points) on 16 vCPUs (AMD EPYC), summing to 90 s.", "r²SCAN relaxation (9 atoms, 240 k-points, 6 steps): 12 s on 16 vCPUs (AMD EPYC).", "r²SCAN single point with band energies (9 atoms, 288 k-points, bands at 247 k-points): 17 s on 16 vCPUs (AMD EPYC).", "r²SCAN single point with density of states (9 atoms, 147 k-points, 1,176-point k-mesh for the density of states): 13 s on 16 vCPUs (AMD EPYC).", "r²SCAN+SOC single point with density of states (9 atoms, 147 k-points, 1,176-point k-mesh for the density of states): 34 s on 16 vCPUs (AMD EPYC).", "Together these used 56 vCPU-minutes."]}}